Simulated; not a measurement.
{"formula": "NaYRuH6", "space_group": "F-43m", "property": "point defect", "of": {"defect": "Hf on Y's site"}, "method": {"name": "HSE06 supercell at one k-point, with the atoms held where r²SCAN left them after a search in PBEsol, and corrected for its size", "program": "VASP 6.6.1, with our DFT code for the band gap and the permittivities, and pydefect 0.10.1 for the correction"}, "notes": ["Charges from +1 to −1 were calculated, in a supercell of 72 atoms whose images lie 9.9 Å apart. There, at one mean-value k-point, away from Γ, VASP relaxed ten defect structures with PBEsol, and then, with r²SCAN, the best at each charge that the defect held. A relaxation stops, often at its first step in the second functional, once it is predicted to gain under 4 meV more in the first or 8 meV in the second, and that gain is counted. One that runs out of steps may have up to 50 meV left. The size correction (after Kumagai and Oba) uses a static permittivity of 11.8.", "Only the nearest neighbours are listed, so longer bonds may be left out.", "In such a compound of Ru, HSE06's gap may be too wide as well as too narrow, and the levels' depths err with it.", "Spin–orbit coupling is left out, though it is strong in the 5d shell of Hf, so any level or spin that involves that shell is less sure.", "The remaining notes are on the crystal's structure and ground state.", "The gap in r²SCAN is typically 20 to 30% too narrow, by our tests."], "caution": "Some of these results are doubtful; see the notes after them.", "structure": {"cell": {"a": 6.994}, "sites": [["Na", "4a", 0, 0, 0], ["Y", "4b", 0.5, 0.5, 0.5], ["Ru", "4c", 0.25, 0.25, 0.25], ["H", "24g", 0.0075, 0.25, 0.25]], "relaxed_in": "r²SCAN", "starting_structure": "a calculated one, made by putting other elements into a structure from the Materials Project or the Crystallography Open Database and relaxing it with the learned potential PET-OMat"}, "values": {"host_band_gap_eV": 3.95, "stable_charges": [1, 0], "transition_levels": [{"charges": "+1/0", "above_valence_band_eV": null, "below_conduction_band_eV": null}]}, "ground_state": {"method": "r²SCAN", "program": "our DFT code", "energy_above_hull_meV_per_atom": 0, "magnetic_order": "none"}, "notes_on_the_results": {"notes": ["VASP then ran HSE06 on two of the defect's structures and on the perfect cell, with the atoms held. Those are the states that were stable in r²SCAN or might become so, with any other spin that lay lowest in PBEsol but that neither of the two could hold, and the hybrid hasn't tested any other charge. The valence-band top is the perfect cell's highest level, moved by r²SCAN's step from its k-point to the true top, and the gap of 3.9 eV is HSE06's by our DFT code.", "A carrier is widely spread in the hybrid. In so small a cell its exchange with itself and the size correction then make its level too deep, so that isn't settled.", "As the Fermi level rises through the gap, the defect's charge goes from +1 to 0. (+1/0) isn't settled, and came out 3.86 eV above the valence-band top and 0.09 eV below the conduction-band bottom. No negative state was found to be stable in the gap.", "Counting from the valence-band top, the study from r²SCAN's energies, in the same gap, has (+1/0) shallow, about 0.065 eV from the conduction-band bottom by a hydrogen-like model.", "At a charge of +1, it has 12 H at 2.32 to 2.35 Å, where Y had 12 H at 2.47 Å. At a charge of 0, with one unpaired electron and 65% of the atoms' spin on four Ru and one Hf, it has 12 H at 2.26 to 2.38 Å, where Y had 12 H at 2.47 Å.", "At a charge of 0 a carrier has a wide orbital, which in so small a cell gains up to 0.19 eV too much by exchange with itself, so it may be bound that much less.", "Where Hf has a partly filled d or f shell, its levels are less sure, since its structures and spins come from semilocal functionals, and a hybrid too can misplace such a shell. At a charge of −1 the extra electrons spread widely from each of the search's usual starting structures that settled in PBEsol, whose conduction band lies too low. So four distorted starting structures were relaxed again at a k-point where that band lies 0.33 eV higher. None gave a settled structure with those electrons localised in the gap. A DX centre isn't ruled out."], "on_the_method": {"known_error": "Twenty donors' levels were 0.13 eV from measured ones on average, but the eight deeper than 0.1 eV were 0.3 off and the worst 1.2."}}, "run_times": {"this_property": ["Our DFT code, r²SCAN single point (9 atoms, 5×5×5 k-mesh): 5 s on 4 vCPUs (Intel Xeon).", "Our DFT code, HSE06 single point with band energies (9 atoms, 5×5×5 k-mesh, bands at 3 k-points): 11 s on 16 vCPUs (Intel Xeon).", "Our DFT code, r²SCAN single point with band energies (9 atoms, 6×6×6 k-mesh, bands at 4 k-points): 8 s on 4 vCPUs (Intel Xeon).", "Our DFT code, r²SCAN DFPT Γ-point phonons, permittivity and Born charges with their ground state (9 atoms, 6×6×6 k-mesh, further k-points of its own for the field's response): 20 s on 16 vCPUs (Intel Xeon).", "pydefect, finite-size charge corrections, 10 runs: 2 s each on 4 vCPUs (AMD EPYC), summing to 20 s.", "Its runs, timed or not, include those on the perfect crystal, and the semilocal search for the defect's structures."]}}